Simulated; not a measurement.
{"formula": "NiPd6Zn2", "space_group": "P4_2/mnm", "property": "magnetocrystalline anisotropy and orbital moments", "method": {"name": "r²SCAN with spin–orbit coupling, in the projected form, by second variation, summed by tetrahedra, without the spins' canting", "program": "dft", "known_error": "On 20 ferromagnetic metals in our tests, given their measured structures and orders, it had the measured easy direction for 16 and the anisotropy constant within a factor of two for 10, but another order can reverse its sign. r²SCAN has no unique form for spins that can tilt. On 60 random magnets with small cells, in the DFT code but with smearing, older PAW data and coarser k-meshes, the spin–orbit part in its multicollinear form, which we trust less, differed from the projected form's by a median of 21%, and had the other sign for 6."}, "notes": ["The anisotropy is for 0 K, and includes the dipolar energy. We haven't tested the orbital moments against measurements.", "An element's sites are numbered as they come in the structure.", "The remaining notes are on the crystal's structure and ground state.", "r²SCAN can give a metal moments that are too large, or that the real one lacks, and can choose the wrong order."], "caution": "Some of these results are doubtful; see the notes after them.", "values": {"anisotropy_constant_MJ_per_m3": -0.044, "anisotropy_energy_meV_per_magnetic_atom": -0.035, "easy_plane_at_right_angles_to": "c", "direction_is_clear_of_the_k_point_error": false, "spin_magnetisation_T": 0.12, "orbital_moments_μB": {"spins along c": {"Ni": 0.077, "Pd1": 0.007, "Pd2": 0.005}, "spins along a": {"Ni": 0.068, "Pd1": 0.005, "Pd2": 0.004}}}, "structure": {"cell": {"a": 7.927, "c": 4.048}, "sites": [["Ni", "2a", 0, 0, 0], ["Pd", "4f", 0.3643, 0.3643, 0], ["Pd", "8i", 0.0204, 0.324, 0], ["Zn", "4g", 0.3091, 0.6909, 0]], "relaxed_in": "r²SCAN", "starting_structure": "a calculated one from the Alexandria database"}, "ground_state": {"method": "r²SCAN", "program": "dft", "energy_above_hull_meV_per_atom": 13, "magnetic_order": "ferromagnetic"}, "notes_on_the_results": {"notes": ["Spin–orbit coupling is added to the collinear state by second variation. In r²SCAN the spin moments within atomic spheres are Ni 1.11, Pd1 0.07, Pd2 0.05 μB.", "The spins come out lying in the plane at right angles to c. Along c they cost 0.0348 meV per magnetic atom more, so K = −0.044 MJ/m³, to within about 0.026 from the k-points and how they are summed. K is too near its error, so which direction is easier isn't settled.", "In meV per magnetic atom, the energy along a less that along c is made of −0.046 from spin–orbit coupling in second variation with smearing, +0.010 from removing the smearing and +0.002 from the dipolar fields between the atoms (without a sample's shape). Half the change in each element's spin–orbit energy is Ni −0.018, Pd −0.021, Zn +0.001. That splits what two elements cause together equally between them, and would add up to the first part if second order were exact.", "Orbital moments are means over a site's atoms, projected on orthogonalised (Löwdin) atomic orbitals, in second variation, and positive where parallel to the atom's spin.", "The anisotropy field 2|K|/M would be 0.90 T, but no field, magnetic hardness or energy product is given as a value, since K's sign isn't settled.", "The dipolar part is summed over the spin density of the run without spin–orbit coupling. It leaves out each atom's field on itself, taking an atom to be all the points that lie nearest to it.", "In its projected form, r²SCAN sees the spin density only along the direction that is being tested, so a tilt of the spins away from that direction has no exchange field. Symmetry lets the spins cant when they lie along some of these directions. The projected form leaves out the energy of that canting, which can exceed the whole anisotropy, and reverse its sign.", "The finest k-mesh has 1,800 points. The directions' energies are summed on it by tetrahedra, which have no smearing but converge more slowly with the k-mesh. The density, the spin and orbital moments and the elements' shares have a Gaussian smearing of 0.1 eV. The PAW data and the cutoff, of 528 eV, are the defaults of the DFT code."]}, "run_times": {"this_property": ["r²SCAN single point (18 atoms, 225 k-points, spin-polarised): 34 s on 8 vCPUs (Intel Xeon).", "NumPy and SciPy, dipolar sum over the spin density: 7 s on 8 vCPUs (Intel Xeon).", "r²SCAN single point with force-theorem magnetic anisotropy, continued from the converged state (18 atoms, 225 k-points, 1,800-point k-mesh for the non-self-consistent bands, spin-polarised): 5.1 min on 8 vCPUs (Intel Xeon).", "Together these used 47 vCPU-minutes."]}}